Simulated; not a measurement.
{"formula": "CaIrAuGa2", "space_group": "P4/nmm", "property": "electric field gradients and quadrupole couplings", "method": {"name": "r²SCAN", "program": "dft", "known_error": "These runs use's own PAW data, which differ from the ground state's."}, "notes": ["The gradients are for atoms at rest. Vzz is the tensor's principal value of largest size. A coupling is the size of eQVzz/h, for the isotope's tabulated quadrupole moment Q (Stone, IAEA, INDC(NDS)-0833, 2021). A site's number counts its element's sites in the structure's order.", "Spin–orbit coupling is left out, which can move the gradients at and beside Ir and Au. In our tests it moved some heavy elements' by next to nothing, and Bi's in Bi₂Se₃ by over half."], "caution": "Some of these results are doubtful; see the notes after them.", "values": {"sites": {"Ca": {"Vzz_1e21_V_per_m2": 1.37, "asymmetry": 0.0, "isotope": "43Ca", "quadrupole_coupling_size_MHz": 1.35, "highest_NQR_line_MHz": 0.289}, "Ir": {"Vzz_1e21_V_per_m2": -5.65, "asymmetry": 0.0, "isotope": "191Ir", "quadrupole_coupling_size_MHz": 111, "highest_NQR_line_MHz": 55.7}, "Au": {"Vzz_1e21_V_per_m2": 12.8, "asymmetry": 0.0, "Vzz_axis": "along c", "isotope": "197Au", "quadrupole_coupling_size_MHz": 169, "highest_NQR_line_MHz": 84.7}, "Ga1": {"Vzz_1e21_V_per_m2": 0.6, "asymmetry": 0.0, "isotope": "69Ga", "quadrupole_coupling_size_MHz": 2.47, "highest_NQR_line_MHz": 1.23}, "Ga2": {"Vzz_1e21_V_per_m2": -6.06, "asymmetry": 0.0, "isotope": "69Ga", "quadrupole_coupling_size_MHz": 25.1, "highest_NQR_line_MHz": 12.5}}}, "structure": {"origin_choice": 2, "cell": {"a": 4.354, "c": 10.176}, "sites": [["Ca", "2c", 0.25, 0.25, 0.2584], ["Ir", "2c", 0.25, 0.25, 0.6233], ["Au", "2a", 0.75, 0.25, 0], ["Ga", "2b", 0.75, 0.25, 0.5], ["Ga", "2c", 0.25, 0.25, 0.8597]], "relaxed_in": "r²SCAN", "starting_structure": "a calculated one from the Open Quantum Materials Database"}, "ground_state": {"method": "r²SCAN", "program": "dft", "energy_above_hull_meV_per_atom": 44, "magnetic_order": "none"}, "notes_on_the_results": {"notes": ["By Löwdin's projections in the DFT code, Au's d orbitals hold 9.62 electrons, and dxy + dx²−y² − (dxz + dyz)/2 − dz² is 0.00, with z along the axis of Vzz. These counts move charge from anions to cations, so they compare only between sites with like neighbours, and to about 0.03 electron. A positive imbalance makes Vzz more positive, but uneven p orbitals, which aren't counted, often outweigh it.", "The gradient at Au is less sure than the known error says. Those of linear gold(I) were 11 to 38% too small, and those of square-planar gold(III) up to 1.9 mm/s off, most of all where the measured one is near zero.", "The gradient at Ir is less sure than the known error says.", "At Ca, Ir, Ga1 and Ga2, a coarser mesh of k-points may change the gradient by up to a quarter, or by 0.04 × 10²¹ V/m² where it is small."]}, "run_times": {"this_property": ["r²SCAN single point with electric field gradients (10 atoms, 2,028 k-points): 1.9 min on 4 vCPUs (Intel Xeon).", "r²SCAN single point with electric field gradients on a coarser k-mesh as a check (10 atoms, 968 k-points): 40 s on 4 vCPUs (Intel Xeon).", "r²SCAN single point (10 atoms, 486 k-points): 25 s on 4 vCPUs (AMD EPYC).", "Together these used 12 vCPU-minutes."]}}